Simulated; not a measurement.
{"formula": "V2CoRh3", "space_group": "Cmmm", "property": "Bader charges", "method": {"name": "r²SCAN, with Bader's analysis of the density", "program": "our DFT code", "known_error": "In our tests on over 100 crystals, our DFT code's and VASP's mean charges of an element differed by 0.01 e in the median, and by about 0.3 e at most, in perchlorates, where our DFT code's match a calculation with all the electrons."}, "notes": ["Sites are numbered by element in the order of the structure's list, and are given only where an element's atoms differ by 0.05 e or more.", "A Bader charge is not an oxidation state: in a salt it's usually smaller, and in an alloy it also counts how the atoms share the space.", "Our own script averages the atoms' charges, and gives any maximum of the density on a bond between two like atoms of a non-metal or metalloid to those atoms.", "Electrons between the atoms, as in an electride, count as an atom's unless the density has a maximum there.", "The remaining notes are on the crystal's structure and ground state.", "r²SCAN puts the magnetic metals Cr, Fe and Co too low in energy beside many of their compounds, so one that has been made can seem unstable, most of all where that element is among its competing phases.", "r²SCAN can give a metal moments that are too large, or that the real one lacks, and can choose the wrong order."], "structure": {"cell": {"a": 3.788, "b": 11.535, "c": 3.595}, "sites": [["V", "4i", 0, 0.3406, 0], ["Co", "2a", 0, 0, 0], ["Rh", "2c", 0.5, 0, 0.5], ["Rh", "4j", 0, 0.1665, 0.5]], "relaxed_in": "r²SCAN", "starting_structure": "a calculated one from the Alexandria database"}, "values": {"mean_charges_e": {"V": 1.18, "Co": 0.05, "Rh": -0.8}, "charges_of_unlike_sites_e": {"Rh1": -0.7, "Rh2": -0.85}, "mean_basin_volumes_Å3": {"V": 9.4, "Co": 11.2, "Rh": 16.2}}, "ground_state": {"method": "r²SCAN", "program": "our DFT code", "energy_above_hull_meV_per_atom": 17, "magnetic_order": "ferrimagnetic"}, "run_times": {"this_property": ["Our DFT code, r²SCAN single point with Bader charges (6 atoms, 1,080 k-points, spin-polarised): 1.8 min on 4 vCPUs (AMD EPYC)."]}}